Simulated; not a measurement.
{"formula": "Sc3IrPd2Al3", "space_group": "P-62m", "property": "Bader charges", "method": {"name": "r²SCAN, with Bader's analysis of the density", "program": "our DFT code", "known_error": "In our tests on over 100 crystals, our DFT code's and VASP's mean charges of an element differed by 0.01 e in the median, and by about 0.3 e at most, in perchlorates, where our DFT code's match a calculation with all the electrons."}, "notes": ["A Bader charge is not an oxidation state: in a salt it's usually smaller, and in an alloy it also counts how the atoms share the space.", "Our own script averages the atoms' charges, and gives any maximum of the density on a bond between two like atoms of a non-metal or metalloid to those atoms.", "Electrons between the atoms, as in an electride, count as an atom's unless the density has a maximum there.", "The values leave out spin–orbit coupling."], "values": {"mean_charges_e": {"Sc": 1.6, "Ir": -4.31, "Pd": -2.47, "Al": 1.49}, "mean_basin_volumes_Å3": {"Sc": 11.4, "Ir": 36.4, "Pd": 29.9, "Al": 9.2}}, "structure": {"cell": {"a": 6.671, "c": 4.098}, "sites": [["Sc", "3f", 0.4071, 0, 0], ["Ir", "1a", 0, 0, 0], ["Pd", "2d", "1/3", "2/3", 0.5], ["Al", "3g", 0.7607, 0, 0.5]], "relaxed_in": "r²SCAN", "starting_structure": "a calculated one from the Open Quantum Materials Database"}, "ground_state": {"method": "r²SCAN", "program": "our DFT code", "energy_above_hull_meV_per_atom": 34, "magnetic_order": "none"}, "run_times": {"this_property": ["Our DFT code, r²SCAN single point with Bader charges (9 atoms, 768 k-points): 39 s on 4 vCPUs (AMD EPYC)."]}}